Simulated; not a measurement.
{"formula": "ZnBe2Te3", "space_group": "Cc", "property": "spin–orbit splittings at the band edges", "method": {"name": "r²SCAN with spin–orbit coupling", "program": "dft", "known_error": "In our tests on 11 semiconductors with no atom heavier than tellurium, r²SCAN's split-off energies were typically 5% under the measured ones (in Carrier and Wei, arXiv:cond-mat/0403409), while its gaps are usually too narrow, and its spin splittings have had only one test against measurement (Sakano et al., arXiv:1205.3005)."}, "notes": ["The bands, and so the gap, were made self-consistent with spin–orbit coupling, with no atom moved.", "Coordinates of k are in the reciprocal axes of the conventional cell.", "The remaining notes are on the crystal's structure and ground state.", "The gap in r²SCAN is typically 20 to 30% too narrow, by our tests.", "With spin–orbit coupling a gap in r²SCAN is usually too narrow, so it needn't be nearer the real one than the gap without."], "structure": {"cell": {"a": 7.108, "b": 12.336, "c": 7.1, "beta": 109.23}, "sites": [["Zn", "4a", 0, 0.0858, 0], ["Be", "4a", 0.0001, 0.4168, 0.0008], ["Be", "4a", 0.0013, 0.2537, 0.5013], ["Te", "4a", 0.1082, 0.4181, 0.3688], ["Te", "4a", 0.1329, 0.26, 0.8704], ["Te", "4a", 0.1369, 0.0931, 0.39]], "relaxed_in": "r²SCAN", "starting_structure": "a calculated one from the Alexandria database"}, "values": {"r²SCAN_gap_without_the_coupling_eV": 2.39, "r²SCAN_gap_with_the_coupling_eV": 2.12, "valence_top_at": "near k = (0, 0.01, 0)", "conduction_bottom_at": "near k = (0.16, 1, −0.15)", "valence_split_off_energy_eV": 0.9, "valence_spin_splitting_meV": 1, "valence_spin_splitting_coefficient_α_eV_Å": 0.05, "conduction_spin_splitting_meV": 1}, "ground_state": {"method": "r²SCAN", "program": "dft", "energy_above_hull_meV_per_atom": 10, "magnetic_order": "none"}, "notes_on_the_results": {"notes": ["Without the coupling, the valence edge at Γ has three levels within 27 meV. With it, the second pair of levels there lies 17 meV lower than the first, and the third 911 meV lower. That fits one threefold level which the crystal field has split, with a split-off energy of 902 meV, though the levels' orbitals weren't examined.", "Without the coupling, the conduction edge isn't a threefold level that lies clear of the other bands, so it gets no split-off energy.", "Spins at the valence edge: the band's two branches lie within 1 meV of each other. Near Γ they part by 2αk, with a linear coefficient α of 0.05 eV Å roughly across [1 0 −3] and next to nothing along it. The spins circle round the point at right angles to k, in Rashba's pattern. Their component along any one axis makes up at most 57% of their squared length, with each direction of k weighted by its splitting squared.", "Spins at the conduction edge: the band's two branches lie 1.1 meV apart. The edge lies 0.167 Å⁻¹ from the zone-boundary point k = (0, 1, 0), where time reversal makes them meet, and 33 meV lower than the band there. That is more than the splitting, so the edge has been moved by something else, and no Rashba coefficient describes it."]}, "run_times": {"this_property": ["r²SCAN+SOC single point with band energies (12 atoms, 36 k-points, with a search for the band edges): 11 min on 16 vCPUs (Intel Xeon)."]}}